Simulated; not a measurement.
{"formula": "Pb0.733Zn0.267Te", "space_group": "Fm-3m", "property": "random alloy", "of": {"alloy": "Pb1-xZnxTe", "x": 0.267}, "method": {"name": "r²SCAN+rVV10 on a special quasirandom cell of 60 atoms, at 0 K and without the entropy of mixing; the gap is HSE06's without spin–orbit coupling, from that cell's highest filled level to its lowest empty one", "program": "The DFT code, and icet 4.0 for the arrangement", "known_error": "In our tests on 150 semiconductors to which it gave 1 to 4 eV, HSE06 missed the measured gap by 0.3 eV on average, and was up to about 1 eV too narrow in ionic ones."}, "notes": ["The gap is that of one small arrangement, whose outermost levels may lie on a few atoms, so it can differ in a larger cell.", "Neither end member was found to have moments, and the cell was calculated without spin.", "Spin–orbit coupling is left out, which may narrow the gap.", "The distances are means over each shared site's 6 nearest atoms in the structure that is given, and leave out any bond that the cell has formed since.", "The formation energy is relative to fcc Pb, hcp Zn and trigonal Te.", "Our list of phases has no other structure of this formula, so none was compared."], "caution": "Some of these results are doubtful; see the notes after them.", "values": {"band_gap_eV": 1.06, "mixing_energy_meV_per_atom": 20.1, "interaction_parameter_eV_per_shared_site": 0.206, "formation_energy_eV_per_atom": -0.401, "density_g_per_cm3": 7.56, "volume_Å3_per_atom": 32.62, "volume_above_vegards_law_percent": 5.5, "mean_lengths_of_the_given_structures_bonds_Å": {"Pb–Te": 3.26, "Zn–Te": 3.15}}, "structure": {"cell": {"a": 6.392}, "sites": [[{"Pb": 0.733, "Zn": 0.267}, "4a", 0, 0, 0], ["Te", "4b", 0.5, 0.5, 0.5]], "relaxed_in": "r²SCAN+rVV10", "starting_structure": "one between the relaxed PbTe and ZnTe, both begun in the structure of PbTe, which is a measured one from the Crystallography Open Database"}, "ground_state": {"method": "r²SCAN+rVV10", "program": "dft", "energy_above_hull_meV_per_atom": 100}, "notes_on_the_results": {"notes": ["The cell didn't keep the structure that is given, since its atoms moved up to 1.1 Å from their sites, so its values are those of a distorted form.", "By a learned potential, ZnTe would distort in this structure and gain 155 meV per atom. Its energy and volume leave that out, while the alloy's cell was free to distort, so the mixing energy may be too low, and the departure from Vegard's law may be the distortion's.", "Among measured and predicted phases the hull is of PbTe (Fm-3m) and ZnTe (F-43m), and lies 80 meV per atom below the end members in this structure, from which the mixing energy is taken.", "The structure is the supercell's average, in PbTe's symmetry, and the atoms lie up to 1.05 Å from its sites. A learned potential took the relaxation's first steps, and DFT finished it."]}, "run_times": {"this_property": ["r²SCAN+rVV10 single point, 7 runs (2 atoms): from 5 s (5×5×5 k-mesh, spin-polarised) to 10 s (8×8×8 k-mesh) on 4 vCPUs, summing to 48 s.", "r²SCAN+rVV10 single point (60 atoms, 60 k-points): 5.0 min on 16 vCPUs (AMD EPYC).", "r²SCAN+rVV10 relaxation, 3 runs (2 atoms): from 10 s (12×12×12 k-mesh, 5 steps) to 13 s (17×17×17 k-mesh, 4 steps) on 4 vCPUs, summing to 34 s.", "r²SCAN+rVV10 relaxation (60 atoms, 3×3×3 k-mesh, 6 steps): 6.7 min on 16 vCPUs (AMD EPYC).", "r²SCAN+rVV10 single point with band energies, 3 runs (2 atoms): from 6 s (5×5×5 k-mesh, bands at 13 k-points) to 9 s (1,024 k-points, bands at 145 k-points) on 4 vCPUs, summing to 22 s.", "r²SCAN+rVV10 single point with band energies, 3 runs (60 atoms, 18 k-points): from 2.5 min (bands at 14 k-points) to 4.8 min (bands at 38 k-points) on 16 vCPUs (AMD EPYC), summing to 10 min.", "r²SCAN+rVV10+SOC single point with band energies, 2 runs (2 atoms, 5×5×5 k-mesh): 5 s (with a search for the band edges over many further k-points) and 10 s (bands at 9 k-points) on 4 vCPUs (Intel Xeon).", "The learned potential PET-MAD, first guess at the structure, which DFT may not use (2 atoms): 14 s on 4 vCPUs (AMD EPYC).", "The learned potential PET-MAD, relaxations of the shaken end members, with the choice of their supercell (60 atoms): 3.0 min on 4 vCPUs (AMD EPYC).", "icet and the learned potential PET-MAD, search for a special quasirandom structure, and its relaxation to start DFT from (60 atoms): 74 s on 4 vCPUs (AMD EPYC).", "HSE06 single point with band energies (60 atoms, 4 k-points, bands at 3 k-points): 7.5 min on 32 vCPUs (AMD EPYC).", "Together these used 10 vCPU-hours.", "Of these, the runs added for a random alloy's supercell (methods run: r²SCAN+rVV10, a learned potential, HSE06) used 10 vCPU-hours.", "A calculation may also rest on runs that weren't added for it.", "Its runs, timed or not, include those on its pure end members."]}}